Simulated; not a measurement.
{"formula": "Ca4NiGa", "space_group": "C2/c", "property": "orbital make-up of the electronic states", "method": {"name": "r²SCAN, with Löwdin's projections of the states", "program": "our DFT code", "known_error": "In our tests on 61 crystals, our DFT code and VASP agreed within 0.05 eV on a centre and 1 point on a share nine times in ten, but another choice of orbitals often changes a share by 10 to 60% of itself, and typically moves a centre by 0.1 eV, or by 0.3 for an early metal's d and 0.7 for a metal's p."}, "notes": ["Our DFT code projects the states on free atoms' orbitals, made orthogonal by Löwdin's method, and our own script averages over energy, so counts and shares are approximate."], "caution": "Some of these results are doubtful; see the notes after them.", "values": {"filled_shells": null, "shares_at_the_fermi_level_percent": null}, "structure": {"cell": {"a": 9.23, "b": 13.783, "c": 6.391, "beta": 120.83}, "sites": [["Ca", "8f", 0.1224, 0.1763, 0.0871], ["Ca", "8f", 0.2073, 0.4403, 0.2859], ["Ni", "4e", 0, 0.0034, 0.25], ["Ga", "4e", 0, 0.6352, 0.25]], "relaxed_in": "r²SCAN", "starting_structure": "a calculated one from the Alexandria database"}, "ground_state": {"method": "r²SCAN", "program": "our DFT code", "energy_above_hull_meV_per_atom": 92, "magnetic_order": "ferromagnetic"}, "notes_on_the_results": {"notes": ["A run for this analysis departs from the ground state's: a moment differs by 0.36 μB. So one of the two isn't converged, or they are in different states. For that reason its figures, which follow, don't count as the crystal's values. Filled states per atom, of the shells that this analysis covers, with their centre, and in brackets their mean energies around the 10% and the 90% mark: Ni 3d, 9.2 electrons at −1.45 eV (−1.85 to −1.01); Ga 4s, 1.7 electrons at −5.81 eV (−6.32 to −3.05); Ga 4p, 3.6 electrons at −1.12 eV (−2.29 to −0.25). Energies are from the Fermi level, and states are counted down to −12 eV, or −17 for Ga 4s and Ga 4p. A shell may have gaps between its marks, and a little weight in a distant band can pull either one far out.", "A run for this analysis departs from the ground state's: a moment differs by 0.36 μB. So one of the two isn't converged, or they are in different states. For that reason its figures, which follow, don't count as the crystal's values. States at the Fermi level, per eV and per atom of each element: Ca 3d 0.403, Ni 3d 0.205, Ga 4s 0.029 and Ga 4p 0.931. So the states there are 43% Ca 3d, 5% Ni 3d, 1% Ga 4s, 25% Ga 4p and 26% in other orbitals. The d shell of Ca is wide enough to take in part of its neighbours' states, so its share can be too high. All the states, of both spins, per eV and atom: 0.624 at the Fermi level. Below it they average 0.603 over 0.3 eV and 1.083 over 1.5 eV, and above it 0.706 and 0.862. Within 1.5 eV of the Fermi level, and averaged over about 0.1 eV, that density is highest (2.45) at the lower end of that range. It is lowest (0.53) at −0.25 eV.", "The remaining notes are on the crystal's structure and ground state.", "DFT often gives a metal weak moments that the real one lacks, so this one's may not be real."]}, "run_times": {"this_property": ["Our DFT code, r²SCAN single point with density of states, 4 runs (12 atoms, 12×12×12 k-mesh for the density of states, spin-polarised): from 3.9 min (6×6×6 k-mesh) to 9.8 min (10×10×10 k-mesh) on 16 vCPUs (AMD EPYC), summing to 27 min.", "Of these, the runs added for the analysis of the shells (methods run: r²SCAN) used 3.7 vCPU-hours.", "Of these, the runs added for the analysis of the Fermi level (methods run: r²SCAN) used 3.5 vCPU-hours.", "A calculation may also rest on runs that weren't added for it."]}}